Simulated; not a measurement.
{"formula": "Y2Ag5", "space_group": "Ibam", "property": "optical response and colour of a metal", "method": {"name": "r²SCAN", "program": "dft", "known_error": "In our tests on 21 metals, its reflectance near 633 nm missed the measured one by 4 percentage points in the median, but by 19 to 28 in copper, TiN and AuAl₂, and in an earlier test by 38 in VN."}, "notes": ["The spectrum is that of independent particles, without local fields or spin–orbit coupling. The free electrons' damping isn't calculated, but taken as 0.1 eV. The transitions between bands are smeared by 0.1 eV, and their lifetimes, which would smooth peaks and dips, are left out.", "A reflectance is a flat surface's at normal incidence, and the colour is that of its mirror reflection in daylight. They and ε are means over polarisations. The film is free-standing and has that mean ε, and the sunlight is AM1.5G. The sphere is far smaller than the wavelength, and a value for a range is a mean over photon energy.", "r²SCAN puts the filled d bands of Ag too high, so any transitions from them begin too low, in a true metal by some tenths of an eV.", "The lowest plasmon is taken as the first energy at which ε₁ rises through zero with an ε₂ under 2, or under 5 if that zero is sharp. The strongest peak of energy loss can lie far higher. Over 8 eV ε₁ often grazes zero, so the plasmon can be many eV wide, and another zero could have counted. Its energy hasn't been tested against measurement."], "values": {"unscreened_plasma_energy_of_free_electrons_eV": 3.54, "least_unscreened_plasma_energy_over_polarisations_eV": 3.26, "polarisation_of_plasmon_and_onset": "along b", "lowest_plasmon_eV": 9.7, "interband_onset_eV": null, "reflectance_percent": {"450 nm": 52, "550 nm": 54, "633 nm": 60, "650 nm": 61}, "permittivity_at_633_nm": {"ε1": -7.2, "ε2": 11}, "interband_ε2": {"0.5 eV": 86, "0.75 eV": 52, "1 eV": 40, "1.25 eV": 25, "1.5 eV": 17, "2 eV": 10, "3 eV": 7.1, "5 eV": 6.4}, "plasmonic_quality_−ε1/ε2_at_633_nm": 0.67, "colour_CIELAB": {"L*": 79, "a*": 1, "b*": 3, "C*": 3}, "sunlight_absorbed_by_an_opaque_piece_percent": 35, "daylight_through_a_10_nm_film_percent": 38, "width_of_hyperbolic_range_eV": 0.0, "absorption_of_a_small_sphere_in_water_um2_per_um3": {"400 to 700 nm": 28, "700 to 1350 nm": 5.3}, "mean_interband_ε2_from_800_to_2500_nm": 40}, "structure": {"cell": {"a": 7.537, "b": 12.94, "c": 6.06}, "sites": [["Y", "8j", 0.1831, 0.3978, 0], ["Ag", "4a", 0, 0, 0.25], ["Ag", "8g", 0, 0.2206, 0.25], ["Ag", "8j", 0.222, 0.6345, 0]], "relaxed_in": "r²SCAN", "starting_structure": "a calculated one from the Alexandria database"}, "ground_state": {"method": "r²SCAN", "program": "dft", "energy_above_hull_meV_per_atom": 50, "magnetic_order": "none"}, "notes_on_the_results": {"notes": ["The free electrons' plasma energy is 3.54 eV (3.3 along a, 3.9 along b and 3.5 along c). The plasmon is given for light polarised along b, where the crystal conducts best. That polarisation's ε₁ first rises through zero at 3.89 eV, but with an ε₂ of 5.5 that is too damped to count as a plasmon. The lowest zero that is sharp, or has little loss, is the plasmon at 9.70 eV.", "Up to 8 eV, the mean ε₂ of the transitions between bands has a local peak of 6.5 at 5.1 eV. For light polarised along b, the ε₂ of the transitions between bands is already over 1 at 0.3 eV, the lowest energy that is looked at, so no onset is given. A clear window, in which it stays under 1 just above the plasmon, is looked for only where the plasmon lies under 5 eV.", "At 633 nm, by axis, ε is −2.9 + 11i along a, −5.7 + 9.8i along b and −13 + 12i along c. Depending on the polarisation, it reflects 50% along a, 57% along b and 72% along c, a contrast of 22 points.", "Between 0.5 and 5 eV, a small sphere of it in water absorbs with its most prominent peak at 3.64 eV, where its cross-section for each volume is 60 μm² per μm³ and ε is −0.89 + 4.2i for the polarisation that absorbs most. The sphere's plasmon needs ε₁ near −3.5 and a small ε₂.", "From 4.32 eV to 4.67 eV, ε₁ is negative for one polarisation and positive for another, and that is the widest of several such stretches. But to count as hyperbolic it has to be larger in size than ε₂ in both, and no such range is 0.05 eV wide. Within that stretch it comes nearest at 4.48 eV, where ε is −0.39 + 6.3i along a, 1.2 + 6.4i along b and 0.43 + 4.9i along c."]}, "run_times": {"this_property": ["r²SCAN single point with independent-particle optics (14 atoms, 240 k-points, 120-point k-mesh for the optics, 223 bands, k·p interpolation between the k-points): 3.5 min on 4 vCPUs (Intel Xeon)."]}}